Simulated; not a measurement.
{"formula": "HfZr3As4", "space_group": "P3m1", "property": "plasma frequency and Fermi velocity", "method": {"name": "r²SCAN", "program": "The DFT code and BoltzTraP2 26.3.1", "known_error": "In our tests on 28 metals, its plasma frequencies missed the measured ones by 13% in the median and were mostly too high, most of all in the magnets Fe and FeSn, at 1.7 and 2.6 times the measured."}, "notes": ["BoltzTraP2 interpolated the bands from 3080 irreducible k-points. The sums over the Fermi surface are at 300 K, without spin–orbit coupling. The plasma frequency is Drude's, unscreened. All electrons are taken to have one mean free path λ, which isn't calculated. Correlations that make electrons heavier are left out."], "values": {"plasma_frequency_eV": 2.95, "rms_fermi_velocity_1e5_m_per_s": 4.46, "resistivity_times_mean_free_path_1e-16_ohm_m2": 27.6, "lowest_plasma_frequency_eV": 2.25, "highest_plasma_frequency_eV": 3.24, "resistivity_times_mean_free_path_along_best_axis_1e-16_ohm_m2": 23.7, "resistivity_times_mean_free_path_along_worst_axis_1e-16_ohm_m2": 41.2}, "structure": {"cell": {"a": 3.822, "c": 12.843}, "sites": [["Hf", "1a", 0, 0, 0], ["Zr", "1a", 0, 0, 0.2649], ["Zr", "1b", "1/3", "2/3", 0.499], ["Zr", "1b", "1/3", "2/3", 0.7667], ["As", "1a", 0, 0, 0.6332], ["As", "1b", "1/3", "2/3", 0.1299], ["As", "1c", "2/3", "1/3", 0.382], ["As", "1c", "2/3", "1/3", 0.8856]], "relaxed_in": "r²SCAN", "starting_structure": "a calculated one from the Open Quantum Materials Database"}, "ground_state": {"method": "r²SCAN", "program": "dft", "energy_above_hull_meV_per_atom": 0, "magnetic_order": "none"}, "notes_on_the_results": {"notes": ["The plasma frequency is 3.24 eV in the ab plane and 2.25 along c, with a root mean square of 2.95. On their own k-mesh, these sums have 0.34 states per eV and atom at the Fermi level.", "The resistivity times λ is 23.7 × 10⁻¹⁶ Ω m² in the ab plane and 41.2 along c, with a harmonic mean of 27.6."]}, "run_times": {"this_property": ["r²SCAN single point with band energies (8 atoms, 300 k-points, bands at 69 k-points): 25 s on 4 vCPUs (AMD EPYC).", "r²SCAN single point with band energies, 9 runs (8 atoms, 300 k-points): from 11 s (bands at 147 k-points) to 43 s (bands at 1,540 k-points) on 16 vCPUs (AMD EPYC), summing to 3.8 min.", "BoltzTraP2, band interpolation and Boltzmann transport, 5 runs (8 atoms, 7 bands): from 5 s (147 irreducible k-points) to 70 s (3,080 irreducible k-points) on 4 vCPUs (AMD EPYC), summing to 99 s.", "Together these used 70 vCPU-minutes."]}}